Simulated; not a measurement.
{"step": "CNH2* → CNH* + H*", "face": "Ni(111)", "about": "Part of a network of reactions for the thermal atomic layer deposition of Ni on itself. The slab was cut from the crystal at rev-vdW-DF2's lattice (a = 3.497 Å), and is 6.1 Å thick, with its lowest 50% of atoms held. It's a magnet in rev-vdW-DF2, with up to 0.7 μB on an atom, and the learned potentials that proposed its structures take no spin. In rev-vdW-DF2's tests of this slab with Cl, CO and an adatom, a finer k-mesh than the energies' moved an energy of adsorption by up to 0.01 eV (0.8%), a wider cell (where the site was the same) by 0.007 eV (0.4%), and more held layers by 0.01 eV (0.6%), where the percentages are of those energies' mean size. r²SCAN+rVV10 makes the clean slab a stronger magnet than rev-vdW-DF2 does (0.81 μB an atom against 0.65), and can stand apart on it: counted from CH₄ and H₂, it puts a C atom 0.48 eV higher, against at most 0.13 on the pure metals without spin.", "method": "Plane-wave PAW DFT in our DFT code. rev-vdW-DF2 made the structures and vibrations, from starts that learned potentials proposed, and r²SCAN+rVV10, optB88-vdW and RPBE are single points on those structures. optB88-vdW is close kin to rev-vdW-DF2, so their agreement shows little, and RPBE has no dispersion, so it binds large fragments too weakly. A star marks what is adsorbed. Each fragment is alone in its cell on a clean face, where a film that grows is crowded and rough. Energies are electronic, with no zero-point energy unless they say so. The slab is Ni64, with its lowest 32 atoms held, in a cell of 0.85 nm² by 22.5 Å, with a dipole correction. Its k-mesh is 2×2 shifted for structures and 3×3 shifted for energies, which are extrapolated from a Gaussian smearing of 0.2 eV. Each energy had a search for lower electronic states. rev-vdW-DF2's also tested for a magnet, and the other methods have spin only where it found one. Wavenumbers are with the slab held still, so by the reduced mass the stretch of a bond to one of its atoms is too low, by up to about half where that atom is much the lighter. Reactants and products are each at their lowest found, and apart, from runs that aren't among those timed here. Atoms count as bonded within 1.22 times the sum of their covalent radii plus 0.1 Å, and hollows of different stacking aren't told apart.", "search": "The learned potential PET-MAD began 18 scans and 40 guesses with the bonds half made, and refined the lowest, which it also tried at 24 other places. Another learned potential climbed from 32 copies of the lowest tops. DFT tried 2 of the lowest paths, and a lower one may exist. Moves between sites and conformers are taken to be faster than the step. One calculator jumped between all these structures, which is the likely cause of any warning on its trajectory's energy.", "known_errors": ["Against 15 barriers of small molecules on Ru, Rh, Ir and NiAl, derived from measurements (three are those of functionals that match molecular beams, one of them RPBE), the mean absolute error was 0.41 eV (46% of the mean size) in rev-vdW-DF2, 0.50 (55%) in r²SCAN+rVV10, 0.35 (39%) in optB88-vdW and 0.16 (18%) in RPBE. On average rev-vdW-DF2 put the 7 from the gas 0.56 eV (77%) too low, the 5 splittings on the surface 0.29 eV (31%) too low and the 3 recombinations 0.28 eV (22%) too high. In rev-vdW-DF2, 29 differences between them of over 0.2 eV (0.87 on average) were 58% off, and 86% had the right sign. So rev-vdW-DF2 missed our pass mark (0.2 eV and 25%, with differences under 50% off and 85% right in sign). RPBE met it. Trends between faces are barely tested. No measured case had a halogen, a precursor or a large ligand, or was on Mo or a silicide.", "A random 162 steps were searched again on PET-MAD alone, about three times as hard and from another seed. In rev-vdW-DF2 its top was over 0.1 eV lower (about 14% of a typical barrier) in 24, and that much higher in 11. Only 10 of the lower ones were converged saddles that lead to the products, and those were at most 0.5 eV lower.", "As a test of the program alone, VASP made r²SCAN+rVV10 single points on the same structures for 1099 steps of smaller fragments without spin. Its barriers differed from our DFT code's by a mean 0.004 eV (0.6% of their mean size), and by at most 0.03."], "outcome": "The top is a saddle that was converged on DFT's forces, with a negative curvature along its mode. DFT relaxations from its two sides gave the structures before and after it. Those could stop at 0.05 eV/Å, so either may be a shelf and no true minimum.", "top_above_the_reactants_eV": {"rev-vdW-DF2": 1.35, "r²SCAN+rVV10": 1.32, "optB88-vdW": 1.4, "RPBE": 1.5, "range": "0.18 eV, 13% of their mean size (0.08 eV without RPBE)"}, "reaction_energy_eV": {"rev-vdW-DF2": 0.13, "r²SCAN+rVV10": 0.1, "optB88-vdW": 0.12, "RPBE": 0.16, "range": "0.06 eV, 47% of their mean size (0.03 eV without RPBE)", "signs": "agree"}, "rates": {"about": "By transition-state theory, at kT/h over the highest in free energy of the top and the two sides, with no tunnelling, diffusion or count of equivalent paths. Where two fragments meet, a constant is per site, and is to be multiplied by both coverages. The adsorbate's atoms vibrate harmonically on a rigid slab, with imaginary modes and those under 50 cm⁻¹ raised to that, which understates the entropy of what is loosely bound.", "°C": [200, 300, 400], "forward": {"rev-vdW-DF2_zero_point_change_to_the_top_eV": -0.19, "rev-vdW-DF2_prefactor_over_the_top_at_300_°C_per_s": "1.7e+12", "log10_rate_constant_per_s": {"rev-vdW-DF2": [-0.2, 2.0, 3.5], "r²SCAN+rVV10": [0.1, 2.2, 3.7], "optB88-vdW": [-0.7, 1.6, 3.2], "RPBE": [-1.8, 0.7, 2.4], "range": [1.9, 1.5, 1.3], "range_without_RPBE": [0.8, 0.6, 0.5]}}, "backward": {"rev-vdW-DF2_zero_point_change_to_the_top_eV": -0.02, "rev-vdW-DF2_prefactor_over_the_top_at_300_°C_per_s": "1.6e+12", "log10_rate_constant_per_s": {"rev-vdW-DF2": [-0.6, 1.6, 3.2], "r²SCAN+rVV10": [-0.6, 1.6, 3.2], "optB88-vdW": [-1.2, 1.1, 2.8], "RPBE": [-1.8, 0.6, 2.3], "range": [1.2, 1.0, 0.9], "range_without_RPBE": [0.6, 0.5, 0.4]}}}, "in_rev-vdW-DF2": {"apart": {"CNH2*": "C to 3 Ni", "CNH*": "C to 3 Ni", "H*": "H to 3 Ni"}, "along_the_path": {"before": {"eV_against_the_top_on_the_structures_mesh": -1.34, "parting_N2–H4_Å": 1.02, "bonded": "C to 3 Ni"}, "top": {"eV_against_the_top_on_the_structures_mesh": 0.0, "parting_N2–H4_Å": 1.44, "bonded": "C to 3 Ni; N to 1 Ni; H to 1 Ni"}, "after": {"eV_against_the_top_on_the_structures_mesh": -1.19, "parting_N2–H4_Å": 3.09, "bonded": "C to 3 Ni; H to 3 Ni"}}, "at_the_top": {"bonds_to_the_slab_Å": {"C1–Ni(s)": [1.84, 1.84, 1.97], "N2–Ni(s)": [2.18], "H4–Ni(s)": [1.69]}, "own_bonds_Å": {"C1–N2": 1.32, "N2–H3": 1.03}, "bader_charge_e": -0.38, "bader_charges_e": {"C1": 0.17, "N2": -1.06, "H3": 0.4, "H4": 0.1}, "work_function_eV": {"clean": 5.33, "with_it": 4.94}, "d_band_centre_of_the_bonded_atoms_when_clean_eV": -1.46, "moment_of_the_cell_μB": {"clean": 41.45, "with_it": 39.64}, "largest_move_of_a_slab_atom_Å": 0.13, "wavenumbers_cm-1": "1384i 149 204 322 389 455 528 703 1060 1272 1344 3309", "structure_Å": "C1 0.00 0.00 1.25; N2 -0.94 0.32 2.12; H3 -0.80 1.16 2.69; H4 -2.18 0.35 1.39; Ni(s) 1.26 0.75 0.12; Ni(s) 0.02 -1.41 0.06; Ni(s) -1.31 0.82 0.02"}}, "run_times": ["a search for a fragment's poses with the learned potential PET-MAD (68 atoms): 135 s on 16 vCPUs (Intel Xeon).", "a search for a step's saddles with the learned potential PET-MAD (68 atoms): 1,405 s on 16 vCPUs (Intel Xeon).", "rev-vdW-DF2 search for a saddle and its ends in our DFT code, with the learned potential PET-MAD choosing the steps (68 atoms): 3,651 s on 16 vCPUs (Intel Xeon).", "rev-vdW-DF2 relaxation of a slab in our DFT code (64 atoms): 78 s on 16 vCPUs (AMD EPYC).", "rev-vdW-DF2 single point on a slab in our DFT code, with a search for lower electronic states, 3 runs (64 to 68 atoms): 145 to 478 s each on 16 vCPUs (AMD EPYC, Intel Xeon).", "r²SCAN+rVV10 single point on a slab in our DFT code, with a search for lower electronic states, 2 runs (64 to 68 atoms): 550 to 588 s each on 16 vCPUs (AMD EPYC, Intel Xeon).", "optB88-vdW single point on a slab in our DFT code, with a search for lower electronic states, 2 runs (64 to 68 atoms): 158 to 175 s each on 16 vCPUs (AMD EPYC).", "RPBE single point on a slab in our DFT code, with a search for lower electronic states, 2 runs (64 to 68 atoms): 136 to 316 s each on 16 vCPUs (AMD EPYC, Intel Xeon).", "searches for saddles and their ends with a learned potential, and not DFT (68 atoms): 23 s on one shared H100.", "rev-vdW-DF2 force constants of an adsorbate by finite differences in our DFT code (68 atoms): 488 s on 16 vCPUs (AMD EPYC)."]}